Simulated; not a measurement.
{"formula": "Y8GeAs3Se4", "space_group": "R-3m", "property": "relaxed structure and formation energy", "method": {"name": "r²SCAN", "program": "dft", "known_error": "On compounds other than oxides and halides in our tests, it missed measured formation enthalpies by 0.06 eV per atom and volumes by 1.6% on average. Its competing phases and elements may have used any of our builds. Put on one zero, their energies agreed within 0.13 meV per atom in nine of ten, but about one magnetic run in fifty ended in another state."}, "notes": ["A learned potential took the relaxation's first steps, and DFT finished it. No distortion of lower symmetry was looked for, except any that an order of spins or orbitals brings, so the crystal may be unstable against one.", "The hull is built from a list of measured and predicted phases of these elements, in the same method. Most of those were relaxed by a learned potential and then loosely by DFT, which in a few left the potential's cell as it was.", "In our tests the cohesive energies of 22 transition metals missed by 0.4 eV per atom on average, and a compound carries its elements' errors in proportion.", "The states at the Fermi level are averaged over about 0.1 eV.", "A label such as Y1 counts that element's sites, in the structure's order.", "The formation energy is relative to hcp Y (ferromagnetic in r²SCAN, unlike the real metal; the moments lower that metal by about 40 meV per Y atom), diamond Ge, black As (not its usual form) and trigonal Se.", "Our list of phases has no other structure of this formula, so none was compared."], "values": {"formation_energy_eV_per_atom": -1.91, "energy_above_hull_meV_per_atom": 0, "cohesive_energy_eV_per_atom": 5.38, "band_gap_eV": 0.0, "states_at_fermi_level_per_eV_per_atom": 0.3, "unenhanced_sommerfeld_coefficient_mJ_per_K2_per_mol_of_atoms": 0.71, "density_g_per_cm3": 5.61, "volume_Å3_per_atom": 24.52, "magnetic_order": "none", "dimensions_of_bonding": 3, "is_polar": false, "nearest_neighbours_Å": {"Y–Ge": 2.84, "Y–As": 2.86, "Y–Se": 2.95}, "neighbours": {"Y1": "3 As at 2.86 Å and 3 Se at 2.96 Å [YAs₃Se₃ octahedron]", "Y2": "1 Ge at 2.84 Å, 2 As at 2.86 Å and 3 Se (2 at 2.95 and 1 at 2.97 Å)", "Ge": "6 Y at 2.84 Å [octahedron]", "As": "6 Y at 2.86 Å", "Se1": "6 Y at 2.97 Å", "Se2": "6 Y (4 at 2.95 and 2 at 2.96 Å)"}, "shortest_distances_of_other_pairs_Å": {"Y–Y": 3.96}, "lowest_mixture_of_other_formulas": [{"formula": "Y3As2Se", "space_group": "Immm", "share_of_atoms": 0.5, "formation_energy_eV_per_atom": -1.952, "structure_is_from": "OQMD"}, {"formula": "Y10Ge3Se7", "space_group": "C2/m", "share_of_atoms": 0.417, "formation_energy_eV_per_atom": -1.845, "structure_is_by_analogy": true}, {"formula": "Y2AsSe", "space_group": "R-3m", "share_of_atoms": 0.083, "formation_energy_eV_per_atom": -1.984, "structure_is_by_analogy": true}], "energy_above_that_mixture_meV_per_atom": 0}, "structure": {"cell": {"a": 8.211, "c": 20.162}, "sites": [["Y", "6c", 0, 0, 0.2542], ["Y", "18h", 0.1652, 0.8348, 0.0789], ["Ge", "3a", 0, 0, 0], ["As", "9e", 0.5, 0, 0], ["Se", "3b", 0, 0, 0.5], ["Se", "9d", 0.5, 0, 0.5]], "relaxed_in": "r²SCAN", "before_relaxation": {"source": "a calculated one from the Alexandria database", "space_group": "R-3m", "cell": {"a": 8.235, "c": 20.232}, "sites": [["Y", "6c", 0, 0, 0.2542], ["Y", "18h", 0.1653, 0.8347, 0.0791], ["Ge", "3a", 0, 0, 0], ["As", "9e", 0.5, 0, 0], ["Se", "3b", 0, 0, 0.5], ["Se", "9d", 0.5, 0, 0.5]]}}, "notes_on_the_results": {"notes": ["Through its 3 As and 3 Se, Y1 shares edges with 12 Y, and corners with 6 Y (Y–As/Se–Y 180°). Through its 2 As and 3 Se, Y2 shares edges with 8 Y, and corners with 9 Y (Y–As/Se–Y 87 to 180°). That count leaves out Ge.", "No lower state came from starting with parallel spins."]}, "run_times": {"relaxation_and_ground_state": ["The learned potential PET-MAD, first guess at the structure, which DFT may not use (16 atoms): 14 s on 4 vCPUs (AMD EPYC).", "r²SCAN single point, 2 runs (16 atoms): 14 s (3×3×3 k-mesh, spin-polarised) and 14 s (108 k-points, light settings) on 4 vCPUs (AMD EPYC).", "r²SCAN single point, 3 runs (16 atoms): from 9 s (108 k-points, spin-polarised, light settings) to 16 s (8×8×8 k-mesh) on 16 vCPUs (AMD EPYC), summing to 36 s.", "r²SCAN relaxation (16 atoms, 5×5×5 k-mesh, 4 steps): 17 s on 16 vCPUs (AMD EPYC).", "r²SCAN single point with band energies (16 atoms, 5×5×5 k-mesh, bands at 65 k-points): 15 s on 16 vCPUs (AMD EPYC).", "Together these used 21 vCPU-minutes."]}}